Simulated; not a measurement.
{"fragment": "Ta(CH3)3Cl2", "formula": "TaC3H9Cl2", "covered_by": "Ta*, 27 in the cell, or 17.7 a nm²", "face": "TaSi₂(10-12)", "about": "Part of a network of reactions for the thermal atomic layer deposition of TaSi2 on itself. The slab was cut from the crystal at rev-vdW-DF2's lattice (a = 4.800, c = 6.586 Å), and is 7.6 Å thick, with its lowest 52% of atoms held and Si outermost. In rev-vdW-DF2 it had the lowest surface energy of 24 endings of 6 low-index faces that aren't polar, each in its smallest cell, at chemical potentials midway between those of the film's equilibria with its two neighbouring solids. In rev-vdW-DF2's tests of this slab with Cl, CO and an adatom, a finer k-mesh than the energies' moved an energy of adsorption by up to 0.009 eV (0.6%), a wider cell (where the site was the same) by 0.01 eV (0.7%), and more held layers by 0.06 eV (3.8%), where the percentages are of those energies' mean size.", "method": "Plane-wave PAW DFT in our DFT code. rev-vdW-DF2 made the structures and vibrations, from starts that learned potentials proposed, and r²SCAN+rVV10, optB88-vdW and RPBE are single points on those structures. optB88-vdW is close kin to rev-vdW-DF2, so their agreement shows little. RPBE has no dispersion, so it binds large fragments too weakly, to the slab and to each other. A star marks what is adsorbed. Energies are electronic, with no zero-point energy unless they say so. PET-MAD ran with D3 dispersion. The slab is Ta27Si60, with its lowest 45 atoms held, in a cell of 1.53 nm² by 27.5 Å, with a dipole correction. Its k-mesh is 2×2 shifted for structures and 3×3 shifted for energies, which are extrapolated from a Gaussian smearing of 0.2 eV. Each energy had a search for lower electronic states. rev-vdW-DF2's also tested for a magnet, and the other methods have spin only where it found one. In a bond or a structure the slab's atoms are marked (s) and the layer's (l), and z is from the slab's highest atom under the layer alone. Atoms count as bonded within 1.22 times the sum of their covalent radii plus 0.1 Å, and hollows of different stacking aren't told apart. Wavenumbers are with the slab held still, so by the reduced mass the stretch of a bond to one of its atoms is too low, by up to about half where that atom is much the lighter. The layer is held still too, so the stretch of a heavy atom's bond to one of its light atoms can be several times too low. The layer serves as the surface. Its atoms stay near their places in the lowest arrangement found in which all touch the slab, and none of the slab's moves by over about 1.8 Å. Each energy is taken against that layer alone. Whatever the equation names is added to the whole layer. Whether such a layer would form, or last at a process's temperature, isn't tested here.", "the_layer_alone_in_rev-vdW-DF2": {"copies_by_their_bonds": {"Ta to 1 Si": 9, "Ta to 3 Si and 1 Ta": 4, "Ta to 3 Si and 2 Ta": 3, "Ta to 2 Si and 1 Ta": 3, "Ta to 4 Si and 3 Ta": 3, "Ta to 5 Si and 2 Ta": 3, "Ta to 2 Si": 2}, "contacts_of_bonding_length_between_copies": {"Ta–Ta": 88}, "it_rebuilds_the_face": "It moves atoms of the slab by up to about 1.7 Å."}, "known_errors": ["Against 9 binding energies of H, O and small molecules on Ru, Rh and Ir, derived from measurements, the mean absolute error was 0.33 eV (29% of the mean size) in rev-vdW-DF2, 0.49 (43%) in r²SCAN+rVV10, 0.33 (29%) in optB88-vdW and 0.29 (25%) in RPBE. In rev-vdW-DF2, all of them were too strong. RPBE's error is mostly that of NH₃ and two alkanes, which it binds too weakly or not at all. In rev-vdW-DF2, 7 differences between them of over 0.2 eV (0.61 on average) were 25% off, and 100% had the right sign. So rev-vdW-DF2 missed our pass mark (0.2 eV and 25%, with differences under 50% off and 85% right in sign). Trends between faces are barely tested. No measured case had a halogen, a precursor or a large ligand, or was on Mo or a compound.", "In all 26 whole reactions that were checked against tabulated enthalpies (of metal halides, carbonyls and RuO₄), all four methods put the way from the gaseous precursor to the film too far uphill, by a mean 1.6 to 1.9 eV a molecule (47% to 57% of the mean size). Their spread doesn't show this error, and how it's shared among the steps is unknown.", "That check is of clean faces. Among spectators only two values were checked, water's binding among O on Ru and CO's barrier to burning among O on Rh (with 0.44 of a layer, against the measured 0.5), and the mean absolute error was 0.18 eV (20% of the mean size) in rev-vdW-DF2, 0.33 (37%) in r²SCAN+rVV10, 0.18 (21%) in optB88-vdW and 0.27 (30%) in RPBE. These are too few for a pass.", "A lower arrangement may exist. A fragment that is no step's reactant has seldom had such a start.", "Of 161 random states and tops on covered faces, a search twice as long from another seed found one lower by over 0.1 eV for 29 (18%), by 1.12 eV at most, and only a higher one for 25. It found one for 1 of the 2 that had none.", "In 14 random cases with no spin in the narrower cells, VASP's r²SCAN+rVV10 gave the saddles' heights over their two ends within 0.008 eV of this program's on average (1.0% of their mean size), and 0.04 eV at worst."], "search": "The learned potential PET-MAD relaxed 112 starts, and then 96 changes to the lowest. The starts brought the free molecule down onto the layer, and as that could bond its centre to the surface, 72 more were docked. Another learned potential relaxed the lowest again, with more starts. DFT relaxed 5 of the proposed structures.", "reaction": "Ta(CH3)3Cl2(g) → Ta(CH3)3Cl2*", "its_energy_eV": {"covered": {"r²SCAN+rVV10": -5.79, "optB88-vdW": -5.05, "RPBE": -3.45, "signs": "agree"}, "clean": {"rev-vdW-DF2": -1.25, "r²SCAN+rVV10": -1.26, "optB88-vdW": -1.09, "RPBE": 0.88}}, "rise_from_the_clean_face_eV": {"rev-vdW-DF2": -3.92, "r²SCAN+rVV10": -4.53, "optB88-vdW": -3.96, "RPBE": -4.33, "range": "0.61 eV, 15% of their mean size (0.61 eV without RPBE)", "signs": "agree"}, "in_rev-vdW-DF2": {"bonded": "Ta to 5 Ta; C to 2 Ta (×2); H to 1 Ta (×2); Cl to 1 Ta; Cl to 2 Ta", "bonded_on_the_clean_face": "Ta to 3 Si and 3 Ta; C to 1 Si; C to 1 Ta; H to 1 Ta; Cl to 1 Ta (×2)", "bonds_to_the_slab_Å": {"Ta1–Ta(l)": [2.71, 2.74, 3.15, 3.29, 3.36], "C2–Ta(l)": [2.26, 2.53], "H5–Ta(l)": [2.03], "C6–Ta(l)": [2.37, 2.52], "H7–Ta(l)": [2.11], "Cl14–Ta(l)": [2.42], "Cl15–Ta(l)": [2.56, 2.75]}, "own_bonds_Å": {"Ta1–C2": 2.58, "Ta1–H4": 2.15, "C2–H5": 1.19, "Ta1–C6": 2.34, "C6–H7": 1.16, "Ta1–C10": 2.27, "Ta1–Cl14": 2.57, "Ta1–Cl15": 2.52}, "bader_charge_e": -1.73, "bader_charges_e": {"Ta1": 1.34, "C2": -0.6, "C6": -0.66, "C10": -0.4, "Cl14": -0.65, "Cl15": -0.67}, "work_function_eV": {"the_layer_alone": 4.36, "with_it": 4.28}, "wavenumbers_cm-1": "65 84 87 115 128 135 148 186 197 204 217 244 287 303 314 320 358 400 405 424 440 470 584 597 651 710 838 1145 1224 1231 1299 1325 1379 1397 1409 1485 2019 2289 2595 2677 2906 2910 2952 2977 3003", "structure_Å": "Ta1 0.00 0.00 3.77; C2 1.69 -1.88 3.23; H3 2.55 -1.94 3.92; H4 0.79 -1.99 3.92; H5 1.64 -3.01 2.89; C6 1.79 1.50 3.90; H7 1.81 2.65 3.77; H8 2.90 1.29 3.79; H9 1.59 1.39 4.98; C10 0.65 -0.55 5.88; H11 1.75 -0.57 5.97; H12 0.26 -1.52 6.21; H13 0.27 0.21 6.59; Cl14 -1.93 -1.54 4.46; Cl15 -1.13 2.13 4.49; Ta(l) 2.12 0.02 2.08; Ta(l) -0.42 0.04 1.07; Ta(l) 0.34 2.74 2.26; Ta(l) -2.34 1.86 2.25; Ta(l) -2.76 -0.96 2.25; Ta(l) 1.74 -2.81 0.88"}, "doubts": ["Some of these results are doubtful; see the notes after them."], "notes_on_the_results": {"doubts": ["Ta(CH3)3Cl2* moves distant atoms of the slab or the layer by up to 0.42 Å, so its energy may include a change of the face itself.", "On PET-MAD 39 of 112 starts of Ta(CH3)3Cl2* broke up, so it may split as it lands. Its state is only the lowest that stayed whole."]}, "run_times": ["a search for a fragment's layers with the learned potential PET-MAD (117 atoms): 2,686 s on 16 vCPUs (AMD EPYC).", "anneals by molecular dynamics, and relaxations with a learned potential, and not DFT (114 atoms): 105 s on one shared H100.", "relaxations with a learned potential, and not DFT, 2 runs (114 to 129 atoms): 2 to 30 s each on one shared H100.", "rev-vdW-DF2 relaxation of a slab in our DFT code, 10 runs (114 to 129 atoms): 230 to 1,381 s each on 16 vCPUs (AMD EPYC, Intel Xeon).", "rev-vdW-DF2 single point on a slab in our DFT code, with a search for lower electronic states, 2 runs (114 atoms): 65 to 702 s each on 16 vCPUs (AMD EPYC).", "a search for a fragment's poses with the learned potential PET-MAD (129 atoms): 2,103 s on 16 vCPUs (AMD EPYC).", "a run of our DFT code that needed more memory, 2 runs (114 to 129 atoms): 266 to 290 s each on 16 vCPUs (AMD EPYC).", "rev-vdW-DF2 single point on a slab in our DFT code, with a search for lower electronic states, 2 runs (114 to 129 atoms): 350 to 585 s each on 32 vCPUs (AMD EPYC, Intel Xeon).", "r²SCAN+rVV10 single point on a slab in our DFT code, with a search for lower electronic states, 2 runs (114 to 129 atoms): 505 to 786 s each on 16 vCPUs (AMD EPYC, Intel Xeon).", "optB88-vdW single point on a slab in our DFT code, with a search for lower electronic states, 2 runs (114 to 129 atoms): 219 to 466 s each on 16 vCPUs (AMD EPYC, Intel Xeon).", "RPBE single point on a slab in our DFT code, with a search for lower electronic states, 2 runs (114 to 129 atoms): 187 to 189 s each on 16 vCPUs (AMD EPYC, Intel Xeon).", "rev-vdW-DF2 force constants of an adsorbate by finite differences in our DFT code, 3 runs (129 atoms): 1,141 to 1,423 s each on 16 vCPUs (AMD EPYC)."]}